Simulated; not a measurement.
{"formula": "AgF2", "space_group": "Immm", "property": "band gap", "method": {"name": "HSE06, without phonons or spin–orbit coupling", "program": "dft", "known_error": "We have no test on such magnets, and in our tests on 44 magnetic insulators of 3d metals HSE06 missed the measured gap by 0.7 eV on average."}, "notes": ["Whether the gap is direct is judged in the zone of the magnetic cell, which is twice as large as the crystal's primitive cell and folds its bands.", "The remaining notes are on the crystal's structure and ground state.", "r²SCAN+rVV10 can choose the wrong magnetic order, or give one to a crystal that really has none."], "caution": "The crystal's structure or ground state is in some doubt; see the notes after the results.", "structure": {"cell": {"a": 3.343, "b": 4.47, "c": 5.463}, "sites": [["Ag", "2a", 0, 0, 0], ["F", "4j", 0.5, 0, 0.2395]], "relaxed_in": "r²SCAN+rVV10", "starting_structure": "a calculated one from the Open Quantum Materials Database"}, "values": {"band_gap_eV": 2.69, "gap_type": "indirect", "least_direct_gap_eV": 2.95, "sizes_of_the_largest_moments_within_atomic_spheres_μB": {"Ag": 0.62}}, "measured": ["Measured on AgF2 (alpha-AgF2, Pbca): band gap 2.2 eV (ceramic, spectroscopic ellipsometry).", "Measured on AgF2 (orthorhombic, Pbca): ordered moment 0.66 μB (for Ag, 4.2 K)."], "ground_state": {"method": "r²SCAN+rVV10", "program": "dft", "energy_above_hull_meV_per_atom": 49, "band_gap_eV": 0.88, "magnetic_order": "antiferromagnetic"}, "notes_on_the_results": {"notes": ["The remaining notes are on the crystal's structure and ground state.", "The crystal's relaxation began in space group C2/m with 3 atoms in the primitive cell, and ended within 0.03 Å of the higher symmetry of space group Immm.", "The crystal lies 49 meV per atom above another structure of this formula, a measured one (COD 1509321) in space group Pbca.", "Against the structure on which the magnetic orders were first compared, the lowest one's relaxation strains the crystal by up to 2.1% and shifts atoms by up to 0.04 Å."]}, "run_times": {"this_property": ["HSE06 single point with band energies (6 atoms, 98 k-points, bands at 6 k-points, spin-polarised): 16 s on 16 vCPUs (Intel Xeon)."]}}